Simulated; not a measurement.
{"formula": "MgZn3S4", "space_group": "Pm", "property": "band gap under pressure", "method": {"name": "r²SCAN, from cells of slightly less and more volume with the shape and atoms relaxed, at 0 K", "program": "dft", "known_error": "In our tests of r²SCAN on nine mostly stiff crystals without moments, the gap's dE/d ln V was on average 1.0 eV from the measured one and its dE/dP 7 meV per GPa, though a soft crystal's error per GPa can be many times that."}, "notes": ["The remaining notes are on the crystal's structure and ground state.", "The gap in r²SCAN is typically 20 to 30% too narrow, by our tests."], "structure": {"cell": {"a": 6.308, "b": 3.856, "c": 6.694, "beta": 90.03}, "sites": [["Mg", "1a", 0, 0, 0], ["Zn", "1a", 0.4992, 0, 0.6632], ["Zn", "1b", 0.4993, 0.5, 0.17], ["Zn", "1b", 1, 0.5, 0.5004], ["S", "1a", 0.1276, 0, 0.6577], ["S", "1a", 0.6125, 0, 0.9988], ["S", "1b", 0.1301, 0.5, 0.1768], ["S", "1b", 0.6271, 0.5, 0.5006]], "relaxed_in": "r²SCAN", "starting_structure": "a calculated one from the Alexandria database"}, "values": {"gap_slope_with_pressure_meV_per_GPa": 60.6, "gap_slope_with_log_volume_eV": -4.4, "least_direct_gap_slope_with_log_volume_eV": -4.4, "hydrostatic_bulk_modulus_GPa": 72.7}, "ground_state": {"method": "r²SCAN", "program": "dft", "energy_above_hull_meV_per_atom": 19, "band_gap_eV": 2.94, "magnetic_order": "none"}, "notes_on_the_results": {"notes": ["With 2% less and more volume (steps of 0.02 in ln V), and the shape and atoms relaxed, the pressure changes by +1.52 and −1.39 GPa, which is a bulk modulus of 72.7 GPa. Each 1% of volume changes a by 0.31%, b by 0.35% and c by 0.34%, and the angles too.", "The r²SCAN gap changes by +88 meV when squeezed and by −88 meV when stretched, so dE/d ln V is −4.40 eV and dE/dP is 60.6 meV per GPa.", "The gap stays direct, so the least direct gap has nearly the same slope."]}, "run_times": {"this_property": ["r²SCAN relaxation in a fixed cell, 7 runs (8 atoms, 216 k-points): from 9 s (2 steps) to 18 s (4 steps) on 16 vCPUs (AMD EPYC), summing to 1.7 min.", "r²SCAN single point with band energies, 3 runs (8 atoms, 54 k-points): from 14 s (bands at 76 k-points) to 15 s (bands at 72 k-points) on 4 vCPUs (AMD EPYC), summing to 44 s.", "Together these used 30 vCPU-minutes."]}}